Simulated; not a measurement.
{"title": "On ZnF₂(110), AlCl(CH₃)₂ hands one CH₃ to one Zn atom that has 1 already, and leaves with one of the surface's halogen atoms", "sort": "barrier of a ligand exchange", "process": "A model of a step in thermal atomic layer etching. Materials and reagents are varied systematically, so this pair needn't be a known or workable etch.", "equation": "F* + AlCl(CH₃)₂ → CH₃* + AlFCl(CH₃)", "notation": "A star marks what is bound to the surface. Each gas is the one written molecule, though some would condense or form dimers, as those of Al and Ga do strongly.", "surface": "ZnF₂(110). The reacting atom is one of the top Zn atoms, chosen for its low coordination. Before any exchange it has 5 F as neighbours, of which no F is terminal. Only paths that hand the ligand to that atom were searched. It already carries 1 CH₃ in place of as many of the surface's F, in the lowest form that a search with the potential and DFT's relaxations found.", "series": [{"series": "On fluorides and fluorinated surfaces, AlCl(CH₃)₂ hands one CH₃ to a metal atom that has 1 already, and leaves with one of the surface's halogen atoms", "what_changes": "the surface", "here": "ZnF₂(110)"}, {"series": "On ZnF₂(110), AlCl(CH₃)₂ hands one CH₃ after another to one Zn atom", "what_changes": "the number that the atom has already", "here": 1}], "method": {"slab": "The slab was cut from the crystal, at r²SCAN+rVV10's lattice, as a stoichiometric and nonpolar one whose ending the learned potential PET-MAD chose. Both its sides were relaxed in r²SCAN+rVV10 before its lowest atoms were held. For this record DFT relaxed all but the 40 held atoms of the slab's 147 (Zn₄₈CH₃F₉₅), in a periodic cell of 13.24 by 14.13 Å at 62° (1.65 nm²) that is 25 Å high.", "dft": "Plane-wave PAW DFT, with a cutoff of 570 eV (around which the plane waves fade out), the Γ point alone, Gaussian smearing of 0.02 eV and a dipole correction. Each gas is one molecule in a box, at the same cutoff. Structures were converged on r²SCAN+rVV10's own forces, to 0.03 eV/Å unless a doubt says otherwise, by our optimiser, in which a learned potential only chooses the next point. Each energy is then a single point with a search for lower electronic states, magnetic ones included. The values in HSE06-D3(BJ), rev-vdW-DF2, RPBE and ωB97M-V are such single points on r²SCAN+rVV10's structures, and not those methods' own minima or saddles. RPBE has no dispersion term, so can put a state that dispersion binds, as it does a large adsorbed molecule, far too high.", "search": "Paths were searched with the potential PET-MAD (PET-MAD-S 1.6, learned from r²SCAN without spin), with D3(BJ) added. From 32 choices of reacting atoms it relaxed 206 poses with the bonds half made, tried to climb from 40 of them to saddles, and drove the bonds from 20 other starts, and found 33 paths, repeats included. The choices were of these sorts: Al goes to a bridging F of the same Zn atom; Al goes to a bridging F that isn't bonded to that Zn atom. 5 of the lowest paths were then tried in DFT. The record gives one that runs downhill from the gas if there is one, and otherwise the lowest, preferring those without side reactions. Each saddle has a negative curvature in DFT, and was followed down on both sides. A lower path, or another reaction altogether, may exist. Any barrier between the gas and the path's start wasn't searched for in DFT. Where a path's products lie above its saddle, it was ranked mostly by their energy in the potential. The potential also searched for deeper bound states, from about 30 starts in which the ligand had already passed. In r²SCAN+rVV10, none had a rise to the products over 0.1 eV above the path's largest.", "zero_point_terms": "They are harmonic, from the vibrations of 15 atoms at and around the reacting bonds, with all the others held. None is given for a value whose free molecule isn't wholly among those atoms.", "warnings": "The optimiser's points go through the program's interface for dynamics, which can warn of a trajectory's energy whenever the search jumps to an unrelated structure. A real change of electronic state at a given structure shows against its single point, and is then listed as a doubt."}, "known_errors": ["This sort missed our check against the temperatures at which chlorosilanes begin to exchange Cl for F on fluoride powders, which tests only an order. Over 14 cases, the path's highest point over the free reagent in r²SCAN+rVV10 put 16 of 22 like pairs (73%) in the measured order, where the mark was 75% and chance gives 50%. No other reagent or sort of surface was tested. Si(CH₃)₄, which doesn't react, lay above SiCl₄ on 5 of the 5 fluorides that have both values, where the mark was 5 of 6. No single step's measured barrier was found.", "A search with twice the effort and another seed led DFT to a highest saddle or a product over 0.1 eV lower in 8 of 28 repeated cases (by up to 1.19 eV), and to another sort of outcome in 3. On bare oxides alone, it found a lower one in 4 of 7. A finer k-mesh changed 14 cases' energies by 0.003 eV on average (0.4% of their mean size), and by at most 0.01.", "Molecules and crystals passed our check of the changes between like cases, against measured or tabulated enthalpies, which include the vibrations that these energies lack. r²SCAN+rVV10's mean errors, with their shares of the enthalpies' mean size, were 0.17 eV (5%) for 19 sublimations of halides, 0.10 eV (9%) for 13 gaseous dimers and adducts, 0.31 eV (33%) for 9 gas reactions that each exchange two to four F for Cl (half of it from InF₃ alone) and 0.33 eV (35%) for 4 reactions that form gaseous acetylacetonates. In the first two groups its values mostly lie above the enthalpies. On r²SCAN+rVV10's structures the four shares were 4, 8, 50 and 52% in HSE06-D3(BJ); 11, 10, 39 and 46% in rev-vdW-DF2; 43, 42, 41 and 53% in RPBE; 4, 5, 35 and 24% in ωB97M-V.", "Energies are electronic ones, extrapolated to no smearing, with no zero-point, thermal or entropy terms and no spin–orbit coupling. They hold for this slab and coverage, and the slab's size wasn't varied for this case."], "doubts": ["Some of these results are doubtful; see the notes after them."], "reacting_bonds": {"site_and_mechanism": "Al goes to a bridging F that isn't bonded to that Zn atom", "bonds_to_form": ["C154–Zn43", "Al148–F120"], "bonds_to_break": ["Al148–C154"]}, "outcome": "One saddle was found on the path. The step's largest rise is from the adsorbed complex to the products apart.", "values": [{"quantity": "barrier", "definition": "The energy of the saddle less that of the adsorbed complex. The path itself starts 0.68 eV above the latter, and no barrier between those two was calculated.", "eV": {"r²SCAN+rVV10": 1.46, "HSE06-D3(BJ)": 1.55, "rev-vdW-DF2": 1.42, "RPBE": 1.65, "ωB97M-V": 1.44}, "agreement": "The slab's 4 methods with dispersion span 0.13 eV, or 9% of r²SCAN+rVV10's value.", "zero_point_term_to_add_eV": {"r²SCAN+rVV10": 0.0}}, {"quantity": "saddle's energy from the gas", "definition": "The energy of the saddle less that of the reactants apart. It's negative where the saddle lies below the gas's level.", "eV": {"r²SCAN+rVV10": -0.76, "HSE06-D3(BJ)": -0.6, "rev-vdW-DF2": -0.48, "RPBE": 0.7, "ωB97M-V": -0.7}, "agreement": "The slab's 4 methods with dispersion agree on the sign, and span 0.28 eV, or 37% of r²SCAN+rVV10's value. RPBE, without dispersion, has the opposite sign to r²SCAN+rVV10."}, {"quantity": "reverse barrier", "definition": "The energy of the saddle less that of the path's end.", "eV": {"r²SCAN+rVV10": 0.55, "HSE06-D3(BJ)": 0.58, "rev-vdW-DF2": 0.7, "RPBE": 1.0, "ωB97M-V": 0.53}, "agreement": "The slab's 4 methods with dispersion span 0.17 eV, or 31% of r²SCAN+rVV10's value.", "zero_point_term_to_add_eV": {"r²SCAN+rVV10": 0.0}}, {"quantity": "largest rise", "definition": "Each method's own largest rise from one state to a later one, between the reactants and the products, among the states that it calculated. In r²SCAN+rVV10 it's from the adsorbed complex to the products apart.", "eV": {"r²SCAN+rVV10": 2.22, "HSE06-D3(BJ)": 2.38, "rev-vdW-DF2": 2.01, "RPBE": 1.82, "ωB97M-V": 2.19}, "agreement": "The slab's 4 methods with dispersion span 0.37 eV, or 17% of r²SCAN+rVV10's value."}, {"quantity": "adsorption energy", "definition": "The energy of the adsorbed complex less that of the reactants apart. It's negative where the gas binds. That state is a chemically bound adduct, with Al148–F131 formed. Only places near the reacting sites were searched.", "eV": {"r²SCAN+rVV10": -2.22, "HSE06-D3(BJ)": -2.15, "rev-vdW-DF2": -1.9, "RPBE": -0.95, "ωB97M-V": -2.14}, "agreement": "The slab's 4 methods with dispersion agree on the sign, and span 0.32 eV, or 14% of r²SCAN+rVV10's value. RPBE, without dispersion, has the same sign as r²SCAN+rVV10."}, {"quantity": "reaction energy", "definition": "The energy of the products apart less that of the reactants apart. It's negative where the step releases energy. The surface after was relaxed from this path's end, and may not be in its lowest form.", "eV": {"r²SCAN+rVV10": 0.0, "HSE06-D3(BJ)": 0.23, "rev-vdW-DF2": 0.11, "RPBE": 0.87, "ωB97M-V": 0.04}, "agreement": "The slab's 4 methods with dispersion span 0.23 eV."}, {"quantity": "reaction energy before anything leaves", "definition": "The energy of the path's end less that of the reactants apart.", "eV": {"r²SCAN+rVV10": -1.31, "HSE06-D3(BJ)": -1.18, "rev-vdW-DF2": -1.18, "RPBE": -0.3, "ωB97M-V": -1.23}, "agreement": "The slab's 4 methods with dispersion agree on the sign, and span 0.13 eV, or 10% of r²SCAN+rVV10's value. RPBE, without dispersion, has the same sign as r²SCAN+rVV10."}, {"quantity": "desorption energy of what leaves", "definition": "The energy of the products apart less that of the path's end. It includes the surface's relaxation afterwards, and no barrier to it was searched for.", "eV": {"r²SCAN+rVV10": 1.31, "HSE06-D3(BJ)": 1.41, "rev-vdW-DF2": 1.29, "RPBE": 1.17, "ωB97M-V": 1.27}, "agreement": "The slab's 4 methods with dispersion agree on the sign, and span 0.14 eV, or 11% of r²SCAN+rVV10's value. RPBE, without dispersion, has the same sign as r²SCAN+rVV10."}, {"quantity": "reaction energy once the surface has settled", "definition": "The same equation's energy, with the surface after in the lowest form that a separate search found for the ligand on that atom. It was relaxed by DFT, at a cutoff of 570 eV throughout, and no path to it was calculated. This record's doubts don't cover that form. In that form, a ligand is mainly bonded to a neighbouring Zn atom.", "eV": {"r²SCAN+rVV10": -0.23, "rev-vdW-DF2": -0.37, "RPBE": -0.24, "HSE06-D3(BJ)": -0.22, "ωB97M-V": -0.18}, "agreement": "The slab's 4 methods with dispersion agree on the sign, and span 0.19 eV, or 83% of r²SCAN+rVV10's value. RPBE, without dispersion, has the same sign as r²SCAN+rVV10."}], "notes": ["Once the gas had left, the ligand moved to another atom, from Zn43 to Zn42.", "The bond Al148–F120 is already made at the path's start, so the reagent is chemically bound there, and any barrier to that bond's forming is unknown.", "No rate is given, since the barrier or the vibrations that were calculated don't support one."], "states": {"about": "All of these are r²SCAN+rVV10's, unless a key names another method. An atom's number is its place in the cell, and a bonded neighbour is any atom within about 1.3 times the sum of the covalent radii, which at a saddle can be a mere contact. Energies count from the surface before the step, with any arriving gas far away. An imaginary wavenumber is from DFT's curvature along a direction that the optimiser's model gave, so its size is a lower limit. Stiff vibrations are the harmonic ones above 1300 cm⁻¹, of the atoms around the reacting bonds alone. A slab's gap and edges are those of the whole thin slab at its k-points, surface states and underside included, so they aren't the material's own. Where a molecule has no bound empty level, its LUMO is a state of its box. The dipole is the whole cell's, and is positive where its positive end is on top.", "in_order": [{"state": "the surface before the step", "is": "a minimum", "bonded_neighbours_Å": {"Zn43": "C144 1.92, F97 2.05, F130 2.10, F100 2.12", "F120": "Zn42 1.88, Zn36 1.95"}, "bader_charges_e": {"Zn43": 1.12, "F120": -0.76}, "gap_eV": {"r²SCAN+rVV10": 2.5, "HSE06-D3(BJ)": 3.49}, "band_edges_from_the_vacuum_eV": {"r²SCAN+rVV10": {"highest_filled": -6.92, "lowest_empty": -4.41}, "HSE06-D3(BJ)": {"highest_filled": -7.46, "lowest_empty": -3.96}}, "dipole_e_Å": 0.13}, {"state": "the arriving gas", "is": "a molecule of AlC₂H₆Cl", "lengths_Å": {"Al148–C154": 1.94}, "stiff_vibrations_per_cm": [1443, 1444, 3019, 3086, 3107], "bonded_neighbours_Å": {"Al148": "C154 1.94, C150 1.94, Cl149 2.11", "C154": "H155 1.09, H156 1.09, H157 1.09, Al148 1.94"}, "bader_charges_e": {"Al148": 2.36, "C154": -0.77}, "homo_lumo_gap_eV": {"r²SCAN+rVV10": 5.82, "HSE06-D3(BJ)": 6.49}}, {"state": "the adsorbed complex", "is": "a minimum off the path, the lowest that was found with the gas whole, which may lie at another site", "energy_eV": -2.22, "lengths_Å": {"Al148–C154": 1.94, "Al148–F131": 1.82, "Cl149–Zn27": 2.31}, "stiff_vibrations_per_cm": [1442, 1447, 3008, 3078, 3100], "bonded_neighbours_Å": {"Zn27": "F63 2.04, F102 2.05, F124 2.07, F66 2.08, F99 2.09, Cl149 2.31", "F131": "Al148 1.82, Zn24 2.15, Zn26 2.16", "Al148": "F131 1.82, C150 1.94, C154 1.94, Cl149 2.32", "Cl149": "Zn27 2.31, Al148 2.32", "C154": "H155 1.09, H156 1.09, H157 1.09, Al148 1.94"}, "bader_charges_e": {"Zn27": 1.47, "F131": -0.87, "Al148": 2.43, "Cl149": -0.74, "C154": -0.74, "sum over the atoms from the gas": 0.17}, "gap_eV": {"r²SCAN+rVV10": 2.32, "HSE06-D3(BJ)": 3.39}, "dipole_e_Å": 0.06, "other_bonds_since_the_reactants": "Zn27–Cl149 and F131–Al148 formed"}, {"state": "the path's start", "is": "a minimum", "energy_eV": -1.55, "lengths_Å": {"C154–Zn43": 3.27, "Al148–F120": 1.97, "Al148–C154": 2.08}, "other_bonds_since_the_reactants": "Zn41–Cl149, Zn42–C154 and F133–Al148 formed, and Zn36–F133 parted"}, {"state": "the saddle", "is": "a saddle", "energy_eV": -0.76, "lengths_Å": {"C154–Zn43": 2.04, "Al148–F120": 1.85, "Al148–C154": 2.37}, "angles_deg": {"Al148–C154–Zn43": 86, "C154–Al148–F120": 88}, "imaginary_wavenumber_per_cm": 44, "stiff_vibrations_per_cm": [1417, 1446, 2901, 3058, 3138], "bonded_neighbours_Å": {"Zn43": "C144 1.92, C154 2.04, F97 2.25", "F120": "Al148 1.85, Zn42 2.03, Zn36 2.25", "Al148": "F120 1.85, F133 1.89, C150 1.93, C154 2.37, Cl149 2.28", "C154": "H156 1.09, H155 1.09, H157 1.11, Zn43 2.04, Al148 2.37"}, "bader_charges_e": {"Zn43": 0.98, "F120": -0.86, "Al148": 2.47, "C154": -0.65}, "gap_eV": {"r²SCAN+rVV10": 2.41, "HSE06-D3(BJ)": 3.39}, "dipole_e_Å": 0.32, "other_bonds_since_the_reactants": "Zn41–Cl149 and F133–Al148 formed, and Zn43–F100 and Zn43–F130 parted"}, {"state": "the path's end", "is": "a minimum", "energy_eV": -1.31, "lengths_Å": {"C154–Zn43": 1.92, "Al148–F120": 1.73, "Al148–C154": 4.68}, "stiff_vibrations_per_cm": [1448, 1452, 3013, 3096, 3107], "bonded_neighbours_Å": {"Zn43": "C154 1.92, C144 1.97, F130 2.31", "F120": "Al148 1.73, Zn42 1.99", "Al148": "F120 1.73, F133 1.78, C150 1.92, Cl149 2.23", "C154": "H155 1.09, H156 1.09, H157 1.09, Zn43 1.92"}, "bader_charges_e": {"Zn43": 0.91, "F120": -0.85, "Al148": 2.5, "C154": -0.36}, "gap_eV": {"r²SCAN+rVV10": 2.06, "HSE06-D3(BJ)": 2.99}, "dipole_e_Å": 0.44, "other_bonds_since_the_reactants": "Zn41–Cl149, Zn44–C144 and F133–Al148 formed, and Zn36–F120, Zn43–F97 and Zn43–F100 parted"}, {"state": "the surface after the step", "is": "a minimum", "lengths_Å": {"C154–Zn43": 3.24}, "stiff_vibrations_per_cm": [1451, 1461, 3013, 3098, 3112], "bonded_neighbours_Å": {"Zn43": "F97 1.94, F100 1.99, F87 2.11, F130 2.15, C144 2.15", "C154": "H155 1.09, H156 1.09, H157 1.09, Zn42 1.94"}, "bader_charges_e": {"Zn43": 1.38, "C154": -0.36}, "gap_eV": {"r²SCAN+rVV10": 2.81, "HSE06-D3(BJ)": 3.86}, "band_edges_from_the_vacuum_eV": {"r²SCAN+rVV10": {"highest_filled": -7.02, "lowest_empty": -4.21}, "HSE06-D3(BJ)": {"highest_filled": -7.62, "lowest_empty": -3.75}}, "dipole_e_Å": 0.31, "other_bonds_since_the_reactants": "Zn40–F123, Zn42–C154, Zn43–F87 and Zn44–C144 formed, and Zn44–F123 parted"}, {"state": "the leaving gas", "is": "a molecule of AlCH₃ClF", "lengths_Å": {"Al148–F120": 1.64}, "bonded_neighbours_Å": {"F120": "Al148 1.64", "Al148": "F120 1.64, C150 1.92, Cl149 2.09"}, "bader_charges_e": {"F120": -0.89, "Al148": 2.44}, "homo_lumo_gap_eV": {"r²SCAN+rVV10": 6.9, "HSE06-D3(BJ)": 7.41}}]}, "structures": {"about": "Positions in Å of the reacting groups and the atoms that hold them, with the vacuum along +z. The minima and saddles are r²SCAN+rVV10's. The slab is periodic in its plane, so two bonded atoms may be printed a cell apart.", "the path's start": "Zn36 6.65 4.61 13.95; Zn41 9.82 0.06 14.07; Zn42 10.19 3.15 14.00; Zn43 10.92 6.32 15.16; F97 11.27 4.84 13.80; F100 11.22 7.88 13.82; F120 8.48 4.27 14.61; F130 13.00 6.26 15.07; F133 6.81 2.72 15.29; C144 9.84 6.74 16.70; Al148 8.45 2.94 16.06; Cl149 8.99 0.53 16.20; C150 7.86 3.59 17.79; H151 7.26 4.50 17.66; H152 7.20 2.86 18.27; H153 8.66 3.82 18.49; C154 10.52 3.22 16.12; H155 10.51 2.53 16.97; H156 11.53 3.05 15.73; H157 10.53 4.24 16.52", "the saddle": "Zn36 6.68 4.58 13.98; Zn41 9.85 0.05 14.03; Zn42 10.20 3.12 13.68; Zn43 10.56 5.32 16.08; F97 11.26 4.65 14.05; F100 11.18 7.97 13.73; F120 8.76 4.11 14.71; F130 13.21 6.21 15.17; F133 6.86 2.87 15.33; C144 10.24 7.14 16.61; Al148 8.49 3.14 16.26; Cl149 9.07 0.93 16.25; C150 7.74 3.98 17.83; H151 7.51 5.03 17.59; H152 6.80 3.51 18.12; H153 8.40 3.98 18.69; C154 10.80 3.40 16.71; H155 10.45 2.99 17.66; H156 11.21 2.59 16.12; H157 11.73 3.92 17.04", "the path's end": "Zn36 6.56 4.62 13.87; Zn41 9.95 0.01 14.02; Zn42 10.27 3.12 13.73; Zn43 11.52 6.50 16.77; F97 11.30 4.68 13.66; F100 11.32 8.06 13.28; F120 9.47 3.64 15.47; F130 13.12 6.32 15.10; F133 7.00 2.91 15.27; C144 10.52 8.02 16.01; Al148 8.39 2.62 16.35; Cl149 9.48 0.68 16.33; C150 7.92 3.12 18.15; H151 7.54 4.15 18.19; H152 7.15 2.47 18.56; H153 8.78 3.06 18.81; C154 12.13 5.01 17.81; H155 11.45 4.77 18.63; H156 12.24 4.13 17.18; H157 13.11 5.24 18.24"}, "notes_on_the_results": {"doubts": ["The path's start lies 0.68 eV above the adsorbed complex. No path up to it was converged, so a higher saddle may lie there.", "By the surface after the step, Zn40–F123 formed too. The equation doesn't show that, and the energies include it.", "Another proposed path, which might be lower, came to nothing in DFT. What stays took another site.", "DFT also converged a saddle 0.74 eV lower, on a proposed path that it didn't follow. That may belong to only a part of the step or lead to a poorer product, or the barrier may be that much lower.", "In the adsorbed complex, from which the barrier counts, the gas is bonded to Zn27 and F131 and not to the reacting site. In r²SCAN+rVV10 0.68 eV of that value is its move from there to the path's start.", "This path leaves the surface 0.23 eV above its lowest form, so its reaction energy, and any rise to its products, overstate what the exchange has to cost."]}, "run_times": ["search for low forms with the learned potential PET-MAD and D3(BJ), 4 runs (141 to 150 atoms): 1,595 to 2,457 s each on 16 vCPUs (AMD EPYC, Intel Xeon).", "r²SCAN+rVV10 relaxation, with the learned potential PET-MAD choosing the steps, 19 runs (144 to 157 atoms): 42 to 1,691 s each on 16 vCPUs (AMD EPYC, AMD EPYC 9755, Intel Xeon).", "r²SCAN+rVV10 single point, with a search for lower electronic states, 22 runs (144 to 157 atoms): 86 to 300 s each on 16 vCPUs (AMD EPYC, AMD EPYC 9755, Intel Xeon, Intel Xeon 6975P-C).", "search for a molecule's low forms with the learned potential OrbMol-v2, 2 runs (7 to 10 atoms): 16 to 21 s each on 8 vCPUs (AMD EPYC).", "search for the step's paths with the learned potential PET-MAD and D3(BJ) (157 atoms): 8,262 s on 16 vCPUs (AMD EPYC).", "r²SCAN+rVV10 relaxation of a molecule in the DFT code, with the learned potential PET-MAD choosing the steps, 3 runs (7 to 10 atoms): 19 to 48 s each on 8 vCPUs (AMD EPYC, Intel Xeon).", "r²SCAN+rVV10 single point of a molecule in the DFT code, with a search for lower electronic states, 5 runs (7 to 10 atoms): 25 to 56 s each on 8 vCPUs (AMD EPYC, Intel Xeon).", "r²SCAN+rVV10 search for saddles and their ends in the DFT code, with the learned potential PET-MAD choosing the steps (157 atoms): 3,484 s on 16 vCPUs (AMD EPYC).", "rev-vdW-DF2 single point of a molecule in the DFT code, with a search for lower electronic states, 4 runs (7 to 10 atoms): 18 to 167 s each on 8 vCPUs (AMD EPYC, Intel Xeon).", "RPBE single point of a molecule in the DFT code, with a search for lower electronic states, 4 runs (7 to 10 atoms): 11 to 27 s each on 8 vCPUs (AMD EPYC, Intel Xeon).", "HSE06-D3(BJ) single point of a molecule in the DFT code, with a search for lower electronic states, 4 runs (7 to 10 atoms): 32 to 51 s each on 8 vCPUs (AMD EPYC, Intel Xeon).", "ωB97M-V single point of a molecule in the DFT code, with a search for lower electronic states, 2 runs (7 to 10 atoms): 50 to 354 s each on 8 vCPUs (AMD EPYC, Intel Xeon).", "rev-vdW-DF2 single point, with a search for lower electronic states, 4 runs (144 to 150 atoms): 45 to 186 s each on 16 vCPUs (AMD EPYC, AMD EPYC 9755, Intel Xeon).", "RPBE single point, with a search for lower electronic states, 4 runs (144 to 150 atoms): 37 to 140 s each on 16 vCPUs (AMD EPYC, AMD EPYC 9755, Intel Xeon).", "HSE06-D3(BJ) single point, with a search for lower electronic states, 2 runs (147 to 150 atoms): 18 to 19 s each on one H100.", "ωB97M-V single point, with a search for lower electronic states, 2 runs (147 to 150 atoms): 48 to 58 s each on one H100.", "rev-vdW-DF2 single points on 4 structures in the DFT code, with a search for lower electronic states (157 atoms): 349 s on 16 vCPUs (AMD EPYC).", "RPBE single points on 4 structures in the DFT code, with a search for lower electronic states (157 atoms): 273 s on 16 vCPUs (AMD EPYC).", "HSE06-D3(BJ) single points on 4 structures in the DFT code, with a search for lower electronic states (157 atoms): 119 s on one H100.", "ωB97M-V single points on 4 structures in the DFT code, with a search for lower electronic states (157 atoms): 173 s on one H100.", "r²SCAN+rVV10 force constants by finite differences in the DFT code, 5 runs (147 to 157 atoms): 1,160 to 2,449 s each on 16 vCPUs (Intel Xeon).", "r²SCAN+rVV10 force constants by finite differences in the DFT code, 2 runs (7 to 10 atoms): 189 to 736 s each on 8 vCPUs (Intel Xeon).", "search for bound states with the learned potential PET-MAD and D3(BJ) (157 atoms): 625 s on 16 vCPUs (AMD EPYC).", "search for low forms with the learned potential PET-MAD and D3(BJ), 2 runs (141 to 144 atoms): 1,988 to 2,667 s each on 32 vCPUs (AMD EPYC, Intel Xeon).", "HSE06-D3(BJ) single point, with a search for lower electronic states, 2 runs (144 to 147 atoms): 18 s each on one H200.", "ωB97M-V single point, with a search for lower electronic states, 2 runs (144 to 147 atoms): 44 to 51 s each on one H200.", "r²SCAN+rVV10 relaxation of a molecule in the DFT code, with the learned potential OrbMol-v2 choosing the steps, 2 runs (7 to 10 atoms): 19 to 20 s each on 16 vCPUs (AMD EPYC).", "a run of the DFT code that needed more memory, 2 runs (7 to 10 atoms): 33 to 47 s each on 8 vCPUs (AMD EPYC).", "ωB97M-V single point of a molecule in the DFT code, with a search for lower electronic states, 2 runs (7 to 10 atoms): 16 to 17 s each on one H200."]}